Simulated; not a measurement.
{"formula": "AuV2O6", "space_group": "C2/c", "property": "refractive index and optical absorption", "method": {"name": "r²SCAN+U by independent particles, moved to HSE06's gap, without excitons, local fields, phonons or spin–orbit coupling", "program": "dft", "known_error": "We have no test on magnets, and in our tests on 54 other crystals with direct gaps over 1.2 eV, it missed the refractive index measured below the gap by 3% on average."}, "notes": ["The onsets share the error of HSE06's gap. We have no test on such magnets, and in our tests on 44 magnetic insulators of 3d metals HSE06 missed the measured gap by 0.7 eV on average.", "The remaining notes are on the crystal's structure and ground state.", "r²SCAN+U can choose the wrong magnetic order, or give one to a crystal that really has none."], "caution": "Some of these results are doubtful; see the notes after them.", "structure": {"cell": {"a": 12.216, "b": 8.086, "c": 5.919, "beta": 117.43}, "sites": [["Au", "4e", 0, 0.1793, 0.25], ["V", "8f", 0.2246, 0.3964, 0.2287], ["O", "8f", 0.1248, 0.1444, 0.6274], ["O", "8f", 0.1531, 0.2121, 0.1857], ["O", "8f", 0.178, 0.4865, 0.923]], "relaxed_in": "r²SCAN+U (U = 1 eV on V)", "starting_structure": "a calculated one from the Alexandria database"}, "values": {"refractive_index_at_long_wavelengths": 2.66, "electronic_permittivity": 7.46, "refractive_index_at_589_nm": 1.61, "refractive_index_at_589_nm_by_polarisation": {"perpendicular to the bc plane": 0.15, "along c": 2.29, "along b": 2.38}, "birefringence_at_long_wavelengths": 1.286, "birefringence_at_589_nm": 2.234, "abbe_number": null, "onset_of_direct_absorption_at_1_per_μm_eV": 1.4, "onset_above_band_gap_eV": 0.0, "onset_of_direct_absorption_at_10_per_μm_eV": 1.47, "direct_absorption_at_589_nm_per_μm": null, "efficiency_of_an_ideal_solar_cell_0.5_μm_thick_by_direct_absorption_percent": 30.1}, "ground_state": {"method": "r²SCAN+U", "program": "dft", "energy_above_hull_meV_per_atom": 93, "magnetic_order": "antiferromagnetic"}, "notes_on_the_results": {"notes": ["Every transition is moved up by 1.03 eV, which makes the least direct gap 1.40 eV, as in HSE06. That is also its band gap.", "The transition across r²SCAN+U's least direct gap is weak: its Kane energy 2|p|²/m is 0.35 eV, as a mean over polarisations. No transition at that point up to 3.0 eV higher has a mean Kane energy of 1 eV. But absorption is strong just above that gap, so the transition across the least direct gap doesn't describe the edge.", "Some polarisation reaches 1 per μm at 1.40 eV, and at 1.63 eV all of them do, a spread of 0.23 eV. The first polarisation lies nearly perpendicular to the bc plane and the last along b, 90° apart.", "Up to 8 eV, the mean ε₂, smoothed by 0.1 eV, has peaks of 13 at 1.7 eV, 2.0 at 2.6 eV, 3.3 at 3.2 eV and 6.3 at 5.6 eV.", "Light of 589 nm lies above the direct gap, so the index there is the real part of a complex one, which we haven't tested and which can change fast with the wavelength. The mean index rises by 0.5229 from 656 to 486 nm, for an Abbe number of 1.2, which doesn't count, since the crystal absorbs at or near those wavelengths.", "The mean indices, the absorption, its onsets and the efficiency are from n and k averaged over the three principal polarisations, whose permittivities are the eigenvalues of the complex tensor. The electronic permittivity is the mean of those eigenvalues in the static limit, and so needn't be the mean index squared. At 589 nm the three polarisations have indices of 0.15, 2.29 and 2.38, and coefficients 4πk/λ of 49, 0.15 and 0.47 per μm. The onsets that are given for single polarisations are for linear ones, which needn't be these. Where the polarisations differ much, a real film or powder can be far from their mean, depending on its grains' size and orientation. For the first polarisation, ε₁ is negative, and a flat face would reflect 91% of the light, so the coefficient says how fast light dies away inside the crystal, and not how much of a beam is absorbed. No mean absorption is given at that wavelength, since at least one polarisation both absorbs and has a negative ε₁, with a reflectance of over 90%, so its coefficient is no fair measure of its absorption. Strong transitions at lower photon energies push at least one polarisation's ε₁ near or below zero there. Local fields and those transitions' lifetimes would move and weaken that resonance, so the values at this wavelength are only rough.", "Sunlight (AM1.5G) offers 32.9 mA/cm² above the band gap of 1.40 eV, of which a film 500 nm thick on a mirror, with no reflection at its front, absorbs 29.7. With only the radiative loss of a perfect absorber with that gap, a film's efficiency would be 30.1%. That is as uncertain as the absorption near the edge.", "At photon energies where a polarisation has a negative ε₁ and an ε₂ under 0.05, it reflects light and hardly absorbs it, so its k counts as zero in the absorption, the onsets and the efficiency. That holds for a uniform film, and for these smeared lines, which have no far tails. Lines with tails could absorb much of that light, and so could a film of very fine grains, unless all three ε₁ are negative. Counting that k would raise the efficiency from 30.1 to 32.0%.", "The shift exceeds the gap that it corrects, so the strength of the absorption near the edge is uncertain. Where that absorption is strong, the index is uncertain too, even at long wavelengths. In a magnet one shift for all transitions is crude, and those within an ion's own shell, which colour many such crystals, are missing. If p, d or f levels of Au form a band edge, spin–orbit coupling mixes them, which can brighten a weak or forbidden transition, though not one that parity forbids, and can shrink the spread between polarisations.", "The remaining notes are on the crystal's structure and ground state.", "Another structure of this formula, one built by analogy with a form of CuV₂O₆, in space group P-1, lies 41 meV per atom below the crystal.", "The ground state's band edges weren't searched for again with spin–orbit coupling, so its gap with that may be too wide.", "The crystal has moments on Au, which has no U, and in our tests on such compounds the gap in r²SCAN+U was typically a third of HSE06's."]}, "run_times": {"this_property": ["HSE06 single point with band energies (36 atoms, 18 k-points, bands at 7 k-points, spin-polarised): 56 s on 32 vCPUs (Intel Xeon).", "r²SCAN+U single point with independent-particle optics (36 atoms, 180 k-points, 45-point k-mesh for the optics, 312 bands, k·p interpolation between the k-points, spin-polarised): 2.5 min on 16 vCPUs (AMD EPYC).", "r²SCAN+U single point with independent-particle optics (36 atoms, 180 k-points, 1 k-point for the optics, 82 empty bands, spin-polarised): 3.1 min on 16 vCPUs (AMD EPYC).", "Together these used 2.0 vCPU-hours."]}}